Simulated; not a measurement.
{"material": "Ag(001) on BAs(110) (zinc blende structure)", "family": "metal films on covalent crystals", "design": {"metal": "Ag(001)", "substrate": "BAs(110)"}, "interface": "Ag(001) on BAs(110) (zinc blende structure)", "metal_structure": "fcc", "model": "A clean film on a clean face, at 0 K. It is strained to a common cell with at least six of its atoms to a layer, and never to a smaller one or a multiple of that, even where the two lattices match, so it usually meets the face at many different sites. The work of adhesion is the work to part them, or twice the metal's surface energy if that is less. The contact angle follows from it by the Young–Dupré equation.", "method": "r²SCAN+rVV10 with PAW at 450 eV, in the DFT code. The learned potential PET-MAD searched for the face's reconstruction and the film's placing, and DFT relaxed the lowest that it found, with the ceramic's lower half held and the film's outer layers rigid. There is no dipole correction. Each material's crystal and surface energy, and an insulator's band edges, were calculated once beforehand, and aren't among this design's timed runs.", "check_against_measurements": {"summary": "This method failed its check. The work of adhesion was compared with published wetting, mostly read at second hand. Nearly all is of liquid drops, whose works were divided by 0.78, the median ratio of the liquids' measured tensions to the calculated surface energies. On 27 pairs, changes were 0.65 J/m² off, where 0.45 was allowed and predicting none gives 0.61, and the values were 0.7 J/m² too high on average, perhaps because the measured faces were oxidised. Changes of metal on one crystal were 0.44 off, against 0.70, and changes of crystal 0.92, against 0.36. The angle was not scored, and the height and the barrier are unchecked. Only six of the listed crystals were compared, and no film of Sb, Bi or a compound.", "properties": {}}, "work_of_adhesion_J_per_m2": 1.39, "work_to_part_J_per_m2": 1.39, "work_to_part_before_sides_relax_J_per_m2": 2.05, "work_to_part_by_PET_MAD_J_per_m2": 1.1, "given_back_as_sides_relax_J_per_m2": {"film": 0.11, "ceramic": 0.56}, "contact_angle_degrees": 86, "metal_surface_energy_J_per_m2": 1.29, "ceramic_surface_energy_mean_of_both_faces_J_per_m2": 1.72, "first_layer_above_highest_ceramic_atom_angstrom": 2.17, "first_layer_to_nearest_ceramic_atom": {"Ag–As": {"least_angstrom": 2.56, "mean_angstrom": 2.77, "film_atoms": 6, "film_atoms_near_the_least": 4, "near_means_within_angstrom": 0.35}, "Ag–B": {"least_angstrom": 2.32, "mean_angstrom": 2.84, "film_atoms": 6, "film_atoms_near_the_least": 3, "near_means_within_angstrom": 0.35}}, "in_the_top_angstrom_of_a_cell_of_the_bare_face": "1 As and 1 B", "area_angstrom2": 48.4, "film_principal_strains": [0.0146, -0.0434], "angle_as_laid_between_film_shortest_in_plane_bond_and_face_shortest_repeat_degrees": 35.3, "k_mesh": [4, 3, 1], "electron_barrier_with_HSE06_edges_eV": 1.5, "ceramic_HSE06_gap_on_its_mesh_eV": 1.84, "barrier_range_over_the_middle_atoms_eV": 0.16, "barrier_definition": "The bulk's HSE06 conduction edge, lined up on the electrostatic potential at the slab's middle atoms, less the slab's r²SCAN+rVV10 Fermi level. The range is the span of those atoms' line-ups. That span is between single sites of a thin, relaxed slab, and isn't the mean's error. In 173 test designs the innermost atoms alone moved the mean by at most about 0.25 eV.", "bulk_HSE06_and_r2SCAN_edges_seconds_on_16_CPUs": 22, "structure_relaxed_by_PET_MAD": {"cell_angstrom": [[3.376, 4.775, 0.0], [-6.752, 4.775, 0.0], [0.0, 0.0, 26.586]], "elements": ["As", "As", "As", "B", "B", "B", "As", "As", "As", "B", "B", "B", "As", "As", "As", "B", "B", "B", "As", "As", "As", "B", "B", "B", "As", "As", "As", "B", "B", "B", "Ag", "Ag", "Ag", "Ag", "Ag", "Ag", "Ag", "Ag", "Ag", "Ag", "Ag", "Ag", "Ag", "Ag", "Ag", "Ag", "Ag", "Ag", "Ag", "Ag", "Ag", "Ag", "Ag", "Ag"], "positions_angstrom": [[-3.374, 4.579, 5.5], [-3.374, 9.353, 5.5], [0.002, 4.579, 5.5], [-1.685, 3.619, 6.238], [-5.061, 3.619, 6.238], [1.691, 3.619, 6.238], [-3.375, 6.016, 7.475], [0.001, 1.242, 7.475], [0.001, 6.016, 7.475], [-1.687, 7.179, 7.365], [1.69, 2.405, 7.365], [-1.687, 2.405, 7.365], [-5.064, 3.581, 9.118], [1.688, 3.581, 9.118], [-1.688, 3.581, 9.118], [-3.376, 4.775, 9.118], [0.0, 0.0, 9.118], [-0.0, 4.775, 9.118], [-3.381, 5.977, 10.84], [0.008, 1.205, 10.838], [-0.0, 5.97, 10.85], [-1.687, 7.127, 10.78], [-5.066, 7.147, 10.803], [-1.684, 2.353, 10.789], [-1.718, 8.319, 12.493], [1.71, 3.586, 12.502], [-1.691, 3.533, 12.508], [-3.381, 4.64, 12.35], [-3.373, 9.503, 12.419], [-0.006, 4.67, 12.406], [-3.056, 10.039, 14.644], [-0.263, 9.312, 14.665], [-5.299, 11.691, 14.698], [-1.12, 12.135, 14.811], [1.655, 11.4, 14.493], [-3.354, 14.025, 14.757], [-3.182, 12.026, 16.863], [-0.836, 10.57, 17.039], [1.461, 9.038, 16.88], [-4.836, 9.649, 16.874], [-2.492, 8.186, 16.861], [-0.225, 6.619, 16.929], [-2.807, 10.155, 19.048], [-0.556, 8.563, 19.048], [-5.058, 11.746, 19.048], [-1.119, 12.542, 19.048], [1.132, 10.951, 19.048], [-3.37, 14.134, 19.048], [-3.089, 12.144, 21.086], [-0.838, 10.553, 21.086], [1.413, 8.961, 21.086], [-4.777, 9.757, 21.086], [-2.526, 8.166, 21.086], [-0.275, 6.574, 21.086]]}, "structure_relaxed_by_DFT": {"cell_angstrom": [[3.376, 4.775, 0.0], [-6.752, 4.775, 0.0], [0.0, 0.0, 26.586]], "elements": ["As", "As", "As", "B", "B", "B", "As", "As", "As", "B", "B", "B", "As", "As", "As", "B", "B", "B", "As", "As", "As", "B", "B", "B", "As", "As", "As", "B", "B", "B", "Ag", "Ag", "Ag", "Ag", "Ag", "Ag", "Ag", "Ag", "Ag", "Ag", "Ag", "Ag", "Ag", "Ag", "Ag", "Ag", "Ag", "Ag", "Ag", "Ag", "Ag", "Ag", "Ag", "Ag"], "positions_angstrom": [[-3.374, 4.579, 5.5], [-3.374, 9.353, 5.5], [0.002, 4.579, 5.5], [-1.685, 3.619, 6.238], [-5.061, 3.619, 6.238], [1.691, 3.619, 6.238], [-3.375, 6.016, 7.475], [0.001, 1.242, 7.475], [0.001, 6.016, 7.475], [-1.687, 7.179, 7.365], [1.69, 2.405, 7.365], [-1.687, 2.405, 7.365], [-5.064, 3.581, 9.118], [1.688, 3.581, 9.118], [-1.688, 3.581, 9.118], [-3.376, 4.775, 9.118], [0.0, 0.0, 9.118], [0.0, 4.775, 9.118], [-3.384, 5.972, 10.825], [0.004, 1.198, 10.827], [-0.003, 5.961, 10.834], [-1.688, 7.122, 10.766], [-5.068, 7.143, 10.794], [-1.687, 2.348, 10.775], [-1.721, 8.316, 12.47], [1.696, 3.585, 12.482], [-1.691, 3.53, 12.482], [-3.38, 4.641, 12.348], [-3.38, 9.494, 12.425], [-0.014, 4.681, 12.421], [-3.022, 10.181, 14.608], [-0.286, 9.328, 14.653], [-5.325, 11.715, 14.66], [-1.049, 12.235, 14.793], [1.662, 11.386, 14.429], [-3.358, 14.055, 14.771], [-3.167, 12.073, 16.81], [-0.838, 10.597, 16.963], [1.418, 8.997, 16.836], [-4.8, 9.691, 16.814], [-2.47, 8.214, 16.766], [-0.258, 6.582, 16.858], [-2.814, 10.157, 18.938], [-0.563, 8.565, 18.938], [-5.064, 11.748, 18.938], [-1.125, 12.544, 18.938], [1.125, 10.952, 18.938], [-3.376, 14.136, 18.938], [-3.095, 12.146, 20.976], [-0.844, 10.555, 20.976], [1.407, 8.963, 20.976], [-4.783, 9.759, 20.976], [-2.532, 8.167, 20.976], [-0.281, 6.576, 20.976]]}, "run_times": ["search of a film's placings with PET-MAD (54 atoms): 57 s on 16 vCPUs (AMD EPYC).", "r²SCAN+rVV10 relaxation of a slab, 5 runs (24 to 54 atoms): 24 to 236 s each on 16 vCPUs (Intel Xeon).", "r²SCAN+rVV10 levels of a slab (54 atoms): 24 s on 16 vCPUs (AMD EPYC)."]}